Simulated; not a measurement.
{"formula": "CsMn2PuBr8", "space_group": "R-3", "property": "relaxed structure and formation energy", "method": {"name": "r²SCAN+U+rVV10 (U = 1.7 eV on Mn)", "program": "dft", "known_error": "On oxides and halides with a U in our tests, it missed measured formation enthalpies by 0.03 eV per atom and volumes by 2% on average."}, "notes": ["A learned potential took the relaxation's first steps, and DFT finished it. No distortion of lower symmetry was looked for, except any that an order of spins or orbitals brings, so the crystal may be unstable against one.", "The values with spin–orbit coupling rest on a further run, with no atom moved and the spins started along c. All the others leave it out. With Pa to Cm we haven't tested the coupling's effect on the formation energy against measurement, and it can differ much between functionals and between programs.", "The hull is built from a list of measured and predicted phases of these elements, in the same method. Most of those were relaxed by a learned potential and then loosely by DFT, which in a few left the potential's cell as it was.", "The energies of the metals with a U, and of O₂, F₂ and Cl₂, each have a shift that is fitted to measured formation enthalpies.", "The density takes Pu's mass number as 244.", "A label such as Br1 counts that element's sites, in the structure's order.", "Our list of phases has no other structure of this formula, so none was compared.", "A partly filled 5f shell has several states in r²SCAN, and a calculation can end in one that is up to 0.1 eV per atom above the lowest, with another gap and another ranking of the magnetic orders.", "The moments on plutonium are the spins alone, without the orbital moment, which opposes the spin and is usually as large or larger. The real moments on plutonium, and their order, may be quite different, or they may vanish. With five 5f electrons plutonium's real moment is about 1 μB at most, and with six it is zero, so a larger spin here doesn't mean a larger real moment.", "Plutonium has no stable isotope, so this crystal is radioactive.", "Its gap is called direct or indirect in the zone of the magnetic cell, which is twice as large as the crystal's primitive cell and folds its bands. r²SCAN puts the filled 5f levels of plutonium too high and the empty ones too low, so the real gap may be much wider than r²SCAN's, as it was by 1.5 to 2 eV in our tests of three dioxides.", "With spin–orbit coupling a gap in r²SCAN+U+rVV10 is usually too narrow, so it needn't be nearer the real one than the gap without.", "r²SCAN+U+rVV10 can choose the wrong magnetic order, or give one to a crystal that really has none."], "caution": "Some of these results are doubtful; see the notes after them.", "values": {"formation_energy_eV_per_atom": -1.562, "energy_above_hull_meV_per_atom": 85, "band_gap_eV": 1.1, "gap_is_direct": true, "least_direct_gap_eV": 1.1, "density_g_per_cm3": 4.62, "volume_Å3_per_atom": 33.7, "magnetic_order": "antiferromagnetic", "kind_of_order_is_decided_in_this_method": true, "net_moment_μB_per_formula_unit": 0.0, "formation_energy_with_spin_orbit_eV_per_atom": -1.549, "band_gap_with_spin_orbit_eV": 0.95, "dimensions_of_bonding": 3, "is_polar": false, "nearest_neighbours_Å": {"Mn–Br": 2.43, "Pu–Br": 2.88, "Cs–Br": 3.91}, "neighbours": {"Cs": "12 Br (6 at 3.91 and 6 at 3.97 Å) [CsBr₁₂ cuboctahedron]", "Mn": "4 Br (1 at 2.43 and 3 at 2.54 Å) [MnBr₄ tetrahedron]", "Pu": "6 Br at 2.88 Å [PuBr₆ octahedron]", "Br1": "1 Mn at 2.43 Å and 3 Cs at 3.97 Å", "Br2": "1 Mn at 2.54 Å, 1 Pu at 2.88 Å and 1 Cs at 3.91 Å"}, "lowest_mixture_of_other_formulas": [{"formula": "CsPu2Br7", "space_group": "Pnma", "share_of_atoms": 0.417, "formation_energy_eV_per_atom": -1.999, "structure_is_by_analogy": true}, {"formula": "MnBr2", "space_group": "P-3m1", "share_of_atoms": 0.375, "formation_energy_eV_per_atom": -1.259, "structure_is_from": "the Materials Project"}, {"formula": "CsMnBr3", "space_group": "P6_3/mmc", "share_of_atoms": 0.208, "formation_energy_eV_per_atom": -1.643, "structure_is_from": "the Materials Project"}], "energy_above_that_mixture_meV_per_atom": 85}, "structure": {"cell": {"a": 6.881, "c": 29.587}, "sites": [["Cs", "3a", 0, 0, 0], ["Mn", "6c", 0, 0, 0.2529], ["Pu", "3b", 0, 0, 0.5], ["Br", "6c", 0, 0, 0.3348], ["Br", "18f", 0.0177, 0.3548, 0.777]], "relaxed_in": "r²SCAN+U+rVV10 (U = 1.7 eV on Mn)", "before_relaxation": {"source": "a calculated one from the Alexandria database", "space_group": "R-3", "cell": {"a": 6.991, "c": 32.243}, "sites": [["Cs", "3a", 0, 0, 0], ["Mn", "6c", 0, 0, 0.2462], ["Pu", "3b", 0, 0, 0.5], ["Br", "6c", 0, 0, 0.3212], ["Br", "18f", 0.0024, 0.3445, 0.7795]]}}, "notes_on_the_results": {"notes": ["The crystal's relaxation moved far from the starting structure.", "Through its 4 Br, Mn shares corners with 3 Pu. Through its 6 Br, Pu shares corners with 6 Mn. That count leaves out Cs.", "The formation energy is relative to bcc Cs, Mn's fitted energy, distorted δ-Pu (not its usual form, antiferromagnetic in r²SCAN+rVV10, unlike the real metal) and solid Br₂.", "In its magnetic order, a distortion strains the crystal by up to 0.3%, which is averaged out in the structure that is given.", "Occupations of the d shells' natural orbitals, out of 1 for each spin, with U = 1.7 eV on Mn: Mn, majority 1.00 × 2, 0.99 × 3 and minority 0.08, 0.07 × 2, 0.03 × 2."]}, "run_times": {"relaxation_and_ground_state": ["The learned potential PET-OMat, first guess at the structure, which DFT may not use (12 atoms): 15 s on 4 vCPUs (Intel Xeon).", "r²SCAN+U+rVV10 single point (12 atoms, 25 k-points, spin-polarised): 91 s on 4 vCPUs (Intel Xeon).", "r²SCAN+U+rVV10 single point, 23 runs (spin-polarised): from 15 s (12 atoms, 49 k-points, light settings) to 3.8 min (24 atoms, 64 k-points) on 16 vCPUs, summing to 22 min.", "r²SCAN+U+rVV10 relaxation, 2 runs (spin-polarised): 3.4 min (12 atoms, 49 k-points, 12 steps) and 4.7 min (24 atoms, 12 k-points, 6 steps) on 16 vCPUs (Intel Xeon).", "r²SCAN+U+rVV10 single point with band energies, 3 runs (24 atoms, spin-polarised): from 2.0 min (12 k-points, bands at 10 k-points) to 5.2 min (64 k-points, bands at 46 k-points) on 16 vCPUs (Intel Xeon), summing to 12 min.", "r²SCAN+U+rVV10+SOC single point with band energies, 2 runs (24 atoms, 12 k-points): 20 min (bands at 10 k-points) and 94 min (with a search for the band edges over many further k-points) on 16 vCPUs (Intel Xeon).", "Together these used 42 vCPU-hours."]}}